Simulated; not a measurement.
{"formula": "MgV4O8", "space_group": "Pm", "property": "refractive index and optical absorption", "method": {"name": "r²SCAN+U by independent particles, moved to HSE06's gap, without excitons, local fields, phonons or spin–orbit coupling", "program": "dft", "known_error": "We have no test on magnets, and in our tests on 54 other crystals with direct gaps over 1.2 eV, it missed the refractive index measured below the gap by 3% on average."}, "notes": ["HSE06 can hold up moments and open a false gap in a compound that is really a metal, as many with one d electron or a mixed valence are.", "The onsets share the error of HSE06's gap. In our tests on seven magnetic oxides of Ti or V, HSE06's gap was 0.9 to 2.2 eV wider than the measured one.", "Coordinates of k are in the reciprocal axes of the conventional cell.", "The remaining notes are on the crystal's structure and ground state.", "In our tests on oxides, the gap in r²SCAN with a U missed measured ones by 0.5 eV on average, and was about as often too wide as too narrow.", "r²SCAN+U can choose the wrong magnetic order, or give one to a crystal that really has none."], "caution": "Some of these results are doubtful; see the notes after them.", "structure": {"cell": {"a": 5.036, "b": 2.991, "c": 9.133, "beta": 90.82}, "sites": [["Mg", "1a", 0, 0, 0], ["V", "1a", 0.0051, 0, 0.3046], ["V", "1a", 0.3922, 0, 0.7728], ["V", "1b", 0.4929, 0.5, 0.0739], ["V", "1b", 0.8891, 0.5, 0.5658], ["O", "1a", 0.0857, 0, 0.6673], ["O", "1a", 0.2992, 0, 0.1643], ["O", "1a", 0.6301, 0, 0.9421], ["O", "1a", 0.7481, 0, 0.4403], ["O", "1b", 0.1503, 0.5, 0.4063], ["O", "1b", 0.2148, 0.5, 0.9089], ["O", "1b", 0.5697, 0.5, 0.6883], ["O", "1b", 0.8541, 0.5, 0.1653]], "relaxed_in": "r²SCAN+U (U = 1 eV on V)", "starting_structure": "a calculated one from the Materials Project"}, "values": {"refractive_index_at_long_wavelengths": 2.55, "electronic_permittivity": 6.48, "refractive_index_at_589_nm": 3.49, "refractive_index_at_589_nm_by_polarisation": {"along b": 3.19, "at 38° from a": 3.33, "at 39° from c": 3.93}, "birefringence_at_long_wavelengths": 0.078, "birefringence_at_589_nm": 0.733, "abbe_number": null, "onset_of_direct_absorption_at_1_per_μm_eV": 1.73, "onset_above_band_gap_eV": 0.29, "onset_of_direct_absorption_at_10_per_μm_eV": 1.87, "direct_absorption_at_589_nm_per_μm": 11, "efficiency_of_an_ideal_solar_cell_0.5_μm_thick_by_direct_absorption_percent": 22.2}, "ground_state": {"method": "r²SCAN+U", "program": "dft", "energy_above_hull_meV_per_atom": 82, "magnetic_order": "ferromagnetic"}, "notes_on_the_results": {"notes": ["Every transition is moved up by 1.25 eV, which makes the least direct gap 1.73 eV, as in HSE06. The band gap in HSE06 is 1.43 eV, and without phonons nothing is absorbed between the two.", "The transition across r²SCAN+U's least direct gap, at a point near k = (0, 0.38, 0.5), is forbidden or nearly so: its Kane energy 2|p|²/m is under 0.01 eV. No transition at that point up to 3.0 eV higher has a mean Kane energy of 1 eV.", "Up to 9 eV, the mean ε₂, smoothed by 0.1 eV, has peaks of 7.7 at 2.6 eV, 4.6 at 6.0 eV and 6.9 at 8.4 eV.", "Light of 589 nm lies above the direct gap, so the index there is the real part of a complex one, which we haven't tested and which can change fast with the wavelength. The mean index doesn't rise from 656 nm to 486, where it is 3.22 and 3.02, so it has no Abbe number.", "Sunlight (AM1.5G) offers 31.6 mA/cm² above the band gap of 1.43 eV, of which a film 500 nm thick on a mirror, with no reflection at its front, absorbs 21.5 by direct transitions. With only the radiative loss of a perfect absorber with that gap, a film's efficiency would be 22.2%. That is as uncertain as the absorption near the edge.", "The shift exceeds the gap that it corrects, so the strength of the absorption near the edge is uncertain. Where that absorption is strong, the index is uncertain too, even at long wavelengths. In a magnet one shift for all transitions is crude, and those within an ion's own shell, which colour many such crystals, are missing.", "The remaining notes are on the crystal's structure and ground state.", "The crystal's relaxation began in space group P1 with 13 atoms in the primitive cell, and ended within 0.03 Å of the higher symmetry of space group Pm.", "Another structure of this formula, one from the Materials Project in space group C2/m, lies 15 meV per atom below the crystal."]}, "run_times": {"this_property": ["HSE06 single point with band energies (13 atoms, 48 k-points, bands at 5 k-points, spin-polarised): 72 s on 16 vCPUs (AMD EPYC).", "r²SCAN+U single point with independent-particle optics (13 atoms, 256 k-points, 112 bands, k·p interpolation between the k-points, spin-polarised): 87 s on 16 vCPUs (AMD EPYC).", "r²SCAN+U single point with independent-particle optics (13 atoms, 256 k-points, 1 k-point for the optics, 36 empty bands, spin-polarised): 1.8 min on 16 vCPUs (AMD EPYC).", "Together these used 70 vCPU-minutes."]}}